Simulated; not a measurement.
{"what": "Modifying a surface, as before an etch: added Cl, on bare diamond(100), with symmetric dimers (2×1)", "coverage": "8 Cl atoms in the cell, which is 7.9 per nm², or 1/2 for each (1×1) cell of the unreconstructed face", "series": "The coverage changes, through 2, 4, 8, 12, 16 and 20 in the cell.", "method": "Plane-wave PAW DFT in our DFT code, with a smooth cutoff centred on 570 eV, a Γ-centred 3×3 mesh, a dipole correction, and Gaussian smearing of 0.02 eV, extrapolated to zero. Slabs and gases were relaxed in r²SCAN+rVV10. RPBE, rev-vdW-DF2 and HSE06 are single points on the r²SCAN+rVV10 structures and lattice, and of those only rev-vdW-DF2 has dispersion. The cell keeps the untreated lattice, so a modified layer can be strained. Energies have no zero-point, thermal or spin–orbit terms, and none is a barrier. Each slab's energy had a search for lower electronic states, spin-polarised ones included (a lighter one in HSE06). Each gas is the lowest of a few shapes, in each functional's own lowest spin, which needn't be the measured ground state.", "starting_surface": "C₁₂₈H₁₆, over 101.2 Å². The slab was cut from the bulk crystal, with 8 atomic layers and a back of H-ended dimers. The lowest 3 layers and their H are held. In r²SCAN+rVV10 this slab is slightly lower with weak magnetic moments, which may be an artefact of the functional.", "search": "Basin hopping with short anneals, on the learned potentials PET-MAD-XS and PET-MAD-S (1.6), which have no spin, tried 11,933 structures, with the added atoms on the surface, in its bonds and beneath it. The lowest structures at a lower coverage (repeated at other sites) and with other added elements were also tried here, first on a learned potential. The surface's own atoms could move, but none was added or lost. A structure didn't count if a molecule had come off, if two like added atoms had bonded, if one lay among the held atoms, or if it stood over 6 Å above the starting top. DFT calculated 2 of them and relaxed 2, with PET-MAD-S choosing the optimiser's steps. The lowest in this cell needn't be the real surface's form, nor one that it can reach.", "known_errors": "This kind's check against measurements passed for structures, and missed for energies and levels. In r²SCAN+rVV10, 25 bond lengths of adatoms on metals, Si and Ge were off by a mean 1.3% (0.03 Å), and the commonest site was right in all 30 layers, though for I on Ni(100) the lowest structure was a rebuilt one, and not the measured overlayer. It overbound H, O, Cl and I on metals by a mean 12% of the bond to the free atom (0.41 eV in 14 cases, against a mark of 8%), and by 28% in the four with a halogen. On those 14, rev-vdW-DF2 erred by 12% and RPBE by 5%. They take the lowest calculated coverage, which can be below the measured one. In r²SCAN+rVV10, eight changes of a work function, ionisation energy or electron affinity were off by a mean 38% (0.51 eV, against a mark of 25%), and 11 of 12 measured signs were right. The largest error was 87% (2.6 eV), for O on diamond, where the search found a rebuilt layer that the real surface needn't have. No binding energy was checked on a semiconductor. Against nine measured enthalpies of reactions among main-group gases, the bare electronic energies were off by a mean 2% (0.16 eV) in r²SCAN+rVV10, 8% in RPBE, 5% in rev-vdW-DF2 and 2% in HSE06. Against four of tungsten's fluorides, which also lack spin–orbit coupling, r²SCAN+rVV10 overbound by a mean 7% (0.9 eV). Removal energies haven't been checked against measurements, and aren't etch rates. They can jump by several eV between coverages, with how well the hole heals. Of about 1,600 whose remaining atoms another calculation also reached, a fifth were over 10% lower with the rest in its lowest known form. RPBE's removal energies can be far below the others'. In one test each on Si, TiN and HfO₂, relaxing the slabs in RPBE at its own volume raised them by 1, 5 and 19% (up to 0.65 eV), which closed under a fifth of that difference. A second search, twice as hard and from another seed, ended over 0.05 eV a cell above or below the first in 3 of 78 plain overlayers, and in 33 of 76 rebuilt layers. Those 33 differed by a median 3% of the mean reaction energy (0.04 eV), and four by over 10%. On the same structures and one k-point, VASP differed from our DFT code by a mean 0.7% in both 173 reaction energies (0.01 eV) and 100 removal energies (0.03 eV).", "lowest_structure_in_r²SCAN+rVV10": "The added atoms lie on the surface, and break none of its back bonds.", "reaction_energies_eV (negative is downhill)": [{"reaction": "1/2 Cl₂(g) → Cl(surface)", "mean_from_the_starting_surface": {"r²SCAN+rVV10": -2.17, "RPBE": -1.52, "rev-vdW-DF2": -2.03, "HSE06": -1.94}, "methods_on_its_sign": "they agree", "mean_from_4_to_8_in_the_cell": {"r²SCAN+rVV10": -2.07, "RPBE": -1.36, "rev-vdW-DF2": -1.92, "HSE06": -1.82}}, {"reaction": "Cl(g) → Cl(surface)", "mean_from_the_starting_surface": {"r²SCAN+rVV10": -3.48, "RPBE": -2.81, "rev-vdW-DF2": -3.44, "HSE06": -3.24}, "methods_on_its_sign": "they agree"}, {"reaction": "HCl(g) → Cl(surface) + 1/2 H₂(g)", "mean_from_the_starting_surface": {"r²SCAN+rVV10": -1.21, "RPBE": -0.62, "rev-vdW-DF2": -1.17, "HSE06": -0.95}, "methods_on_its_sign": "they agree"}], "taking_off_an_atom": {"about": "The energy to take one atom of the surface into the gas, alone or with ligands from within 5 Å. PET-MAD-S ranked up to 12 unlike atoms that have enough within that reach, mostly with only their own and the nearest others, and DFT relaxed what the easiest of those left behind. That had no further search, so each value is an upper bound on its reaction's energy in this cell. A lone atom was taken from a modified site. Bonds and moves are net changes, since a like atom can drop into the hole. Only these products were tried.", "from_this_surface": [{"leaves_as": "CCl(g)", "its_unpaired_electrons_in_r²SCAN+rVV10": 1, "energy_eV": {"r²SCAN+rVV10": 7.94, "RPBE": 6.88, "rev-vdW-DF2": 8.2, "HSE06": 8.15}, "methods_on_the_sign": "they agree", "bonds_cut": {"C–C": 3}, "its_ligands": "It had 1 of its 1 ligand already.", "atoms_tried": 7, "largest_move_of_the_rest_Å": 0.74, "doubts": ["Some of these results are doubtful; see the notes after them."], "notes_on_the_results": {"doubts": ["In r²SCAN+rVV10 the program warned of: unconfirmed state.", "In RPBE the program warned of: unconfirmed state.", "In rev-vdW-DF2 the program warned of: unconfirmed state."]}}, {"leaves_as": "CCl₂(g)", "its_unpaired_electrons_in_r²SCAN+rVV10": 0, "energy_eV": {"r²SCAN+rVV10": 8.16, "RPBE": 6.58, "rev-vdW-DF2": 8.42, "HSE06": 8.19}, "methods_on_the_sign": "they agree", "bonds_cut": {"C–C": 3, "C–Cl": 1}, "its_ligands": "It had 1 of its 2 ligands, and took 1 from other atoms.", "atoms_tried": 7, "largest_move_of_the_rest_Å": 0.71, "doubts": ["Some of these results are doubtful; see the notes after them."], "notes_on_the_results": {"doubts": ["In r²SCAN+rVV10 the program warned of: unconfirmed state.", "In RPBE the program warned of: unconfirmed state.", "In rev-vdW-DF2 the program warned of: unconfirmed state."]}}, {"leaves_as": "CCl₄(g)", "its_unpaired_electrons_in_r²SCAN+rVV10": 0, "energy_eV": {"r²SCAN+rVV10": 9.76, "RPBE": 7.49, "rev-vdW-DF2": 9.98, "HSE06": 9.3}, "methods_on_the_sign": "they agree", "bonds_cut": {"C–C": 3, "C–Cl": 4}, "its_ligands": "It had none of its 4 ligands, and took 4 from other atoms.", "atoms_tried": 6, "largest_move_of_the_rest_Å": 0.51}], "from_the_starting_surface": [{"leaves_as": "C(g)", "its_unpaired_electrons_in_r²SCAN+rVV10": 2, "energy_eV": {"r²SCAN+rVV10": 9.87, "RPBE": 9.75, "rev-vdW-DF2": 10.45, "HSE06": 10.34}, "methods_on_the_sign": "they agree", "bonds_cut": {"C–C": 3}, "atoms_tried": 3, "largest_move_of_the_rest_Å": 0.55, "doubts": ["Some of these results are doubtful; see the notes after them."], "notes_on_the_results": {"doubts": ["In r²SCAN+rVV10 the program warned of: unconfirmed state.", "In RPBE the program warned of: unconfirmed state.", "In rev-vdW-DF2 the program warned of: unconfirmed state."]}}]}, "the_modified_layer": {"about": "All in r²SCAN+rVV10, as means over each group. For the surface's own atoms, two numbers are the values before and after the modification. Bonds are judged by distance. A back bond joins two of the starting surface's atoms, other than H and terminal groups, and counts as broken once it's 25% longer or another atom has gone into it. ICOHP (more negative for a stronger covalent bond, and not a bond energy) and the bond order ICOBI come from our DFT code's own, still provisional projection, and compare only between bonds of the same elements. Bader's charges are left out where their basins are in doubt. Löwdin's depend on the projection, and show only trends.", "added_atoms": [{"atoms": "8 Cl, bonded to 1 C", "height_over_those_Å": 1.61, "Bader_charge_e": -0.21, "Löwdin_charge_e": 0.02, "Cl–C": {"length_Å": 1.752, "ICOHP_eV": -8.85, "ICOBI": 0.99}}], "lowest_and_highest_added_atom_over_the_starting_top_Å": [1.71, 1.74], "mean_distance_to_the_nearest_like_added_atom_Å": {"Cl": 3.01}, "the_surface's_atoms": [{"atoms": "8 C, bonded to 1 Cl of the added atoms", "rise_Å": 0.12, "Bader_charge_e": [-0.04, 0.16], "change_of_Löwdin_charge_e": 0.03, "size_of_the_Hirshfeld_moment_μB": [0.26, 0], "back_bonds_an_atom": {"before": 3.0, "kept": 3.0}, "kept_back_bonds": {"to": "C", "length_Å": [1.469, 1.569], "ICOHP_eV": [-12.84, -10.03], "ICOBI": [1.185, 0.928]}}], "broken_back_bonds_in_the_cell": 0, "the_cell's_net_and_summed_absolute_moments_μB": {"before": [0.0, 4.2], "after": [0.0, 0.5]}}, "levels_eV": {"about": "The edges are the highest filled and lowest empty levels on the mesh, from the vacuum over the top face. The whole slab's are often states of its untreated back, so the upper half's take only levels with a third or more of their weight above about the starting slab's middle, and can jump by 1 eV or more as a level crosses that share. They are a thin slab's, which may be surface states, and aren't the bulk's ionisation energy or electron affinity.", "edges": {"r²SCAN+rVV10": {"before": {"whole_slab": [-5.97, -4.09], "upper_half": [-5.97, -4.09]}, "after": {"whole_slab": [-6.63, -4.05], "upper_half": [-6.63, -4.05]}}, "HSE06": {"before": {"whole_slab": [-6.35, -3.8], "upper_half": [-6.35, -3.8]}, "after": {"whole_slab": [-7.08, -3.59], "upper_half": [-7.08, -3.59]}}}, "rise_of_the_vacuum_level_over_the_held_atoms'_potential": {"r²SCAN+rVV10": 0.18, "RPBE": 0.09, "rev-vdW-DF2": -0.01, "HSE06": 0.18}}, "other_structures": {"others_that_r²SCAN+rVV10_relaxed_to_within_0.01_to_0.2_eV_a_cell": 0, "some_with_other_sites_or_bonds (which needn't be the next lowest)": [{"r²SCAN+rVV10_energy_above_this_one_eV_a_cell": 2.99, "added_atoms": "8 Cl bonded to 1 C. Broken bonds of the surface's own: 8. New ones: 8."}]}, "structure": {"about": "Relaxed in r²SCAN+rVV10, in Cartesian Å, and without its 64 deepest atoms.", "cell": [[10.062, 0.0, 0.0], [0.0, 10.062, 0.0], [0.0, 0.0, 27.0]], "added": ["Cl 5.03 4.02 10.77", "Cl 0.00 4.02 10.77", "Cl 7.55 9.05 10.77", "Cl 2.52 9.05 10.77", "Cl 5.03 1.01 10.74", "Cl 0.00 1.01 10.74", "Cl 7.55 6.04 10.74", "Cl 2.52 6.04 10.74"], "others": ["C 5.03 3.36 9.15", "C 0.00 3.36 9.15", "C 7.55 8.39 9.15", "C 2.52 8.39 9.15", "C 7.55 6.75 9.13", "C 0.00 1.72 9.13", "C 2.52 6.75 9.13", "C 5.03 1.72 9.13", "C 7.55 3.22 8.99", "C 2.52 3.22 8.99", "C 0.00 8.25 8.99", "C 5.03 8.25 8.99", "C 7.55 1.85 8.98", "C 0.00 6.88 8.98", "C 2.52 1.85 8.98", "C 5.03 6.88 8.98", "C 6.28 3.71 8.34", "C 8.82 3.71 8.34", "C 1.25 3.71 8.34", "C 3.78 3.71 8.34", "C 6.30 8.74 8.34", "C 8.79 8.74 8.34", "C 1.27 8.74 8.34", "C 3.76 8.74 8.34", "C 6.30 6.40 8.31", "C 3.76 6.40 8.31", "C 6.28 1.37 8.31", "C 8.79 6.40 8.31", "C 8.82 1.37 8.31", "C 1.27 6.40 8.31", "C 1.25 1.37 8.31", "C 3.79 1.37 8.31", "C 6.29 5.04 7.52", "C 8.80 5.04 7.52", "C 1.26 5.04 7.52", "C 3.77 5.04 7.52", "C 6.29 0.01 7.52", "C 8.80 0.01 7.52", "C 1.26 0.01 7.52", "C 3.77 0.01 7.52", "C 6.26 2.56 7.30", "C 8.83 2.56 7.30", "C 1.23 2.56 7.30", "C 3.80 2.56 7.30", "C 6.32 7.60 7.30", "C 8.78 7.60 7.30", "C 3.74 7.60 7.30", "C 1.29 7.60 7.30", "C 7.55 5.04 6.59", "C 5.03 5.04 6.59", "C 2.52 5.04 6.59", "C 5.03 0.01 6.59", "C 0.00 5.04 6.59", "C 0.00 0.01 6.59", "C 7.55 0.01 6.59", "C 2.52 0.01 6.59", "C 7.55 2.56 6.46", "C 5.03 7.59 6.46", "C 2.52 2.56 6.46", "C 0.00 7.59 6.46", "C 5.03 2.56 6.43", "C 0.00 2.56 6.43", "C 7.55 7.59 6.43", "C 2.52 7.59 6.43", "C 5.03 6.29 5.69", "C 0.00 6.29 5.69", "C 7.55 1.26 5.69", "C 2.52 1.26 5.69", "C 7.55 6.29 5.68", "C 2.52 6.29 5.68", "C 5.03 1.26 5.68", "C 0.00 1.26 5.68", "C 7.55 3.82 5.57", "C 2.52 3.82 5.57", "C 5.03 8.85 5.57", "C 0.00 8.85 5.57", "C 5.03 3.82 5.56", "C 0.00 3.82 5.56", "C 7.55 8.85 5.56", "C 2.52 8.85 5.56"]}, "run_times": ["r²SCAN+rVV10 relaxation of the starting surface in our DFT code, with other functionals' single points (144 atoms): 2,129 s on 16 vCPUs (AMD EPYC).", "r²SCAN+rVV10 relaxations of a gas in our DFT code, with other functionals' single points, 8 runs (1 to 5 atoms): 29 to 727 s each on 8 vCPUs (AMD EPYC, Intel Xeon).", "relaxations with the treatment undone, on the learned potential PET-MAD-S (1.6): 49 s on 16 vCPUs (AMD EPYC).", "r²SCAN+rVV10 relaxations of the surfaces that products leave behind, in our DFT code, with other functionals' single points, 2 runs (143 to 150 atoms): 2,890 to 10,644 s each on 16 vCPUs (AMD EPYC).", "HSE06 single points in our DFT code, from r²SCAN+rVV10's states (143 atoms): 88 s on one H200.", "basin hopping on the learned potentials PET-MAD-XS and PET-MAD-S (1.6), 2 runs (152 atoms): 3,300 to 5,697 s each on 16 vCPUs (AMD EPYC, Intel Xeon).", "r²SCAN+rVV10 relaxations of a coverage's candidates in our DFT code, with other functionals' single points (152 atoms): 4,875 s on 16 vCPUs (AMD EPYC).", "relaxations with a learned potential, and not DFT, 2 runs (152 atoms): 1 to 3 s each on one shared H100.", "HSE06 single points in our DFT code, from r²SCAN+rVV10's states (147 atoms): 192 s on one H100.", "a look for atoms to remove, on the learned potential PET-MAD-S (1.6): 137 s on 16 vCPUs (AMD EPYC 9755)."]}